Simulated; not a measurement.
{"formula": "Cr(BF4)F", "space_group": "C2/c", "property": "refractive index and optical absorption", "method": {"name": "r²SCAN+U by independent particles, moved to HSE06's gap, without excitons, local fields, phonons or spin–orbit coupling", "program": "dft", "known_error": "We have no test on magnets, and in our tests on 54 other crystals with direct gaps over 1.2 eV, it missed the refractive index measured below the gap by 3% on average."}, "notes": ["In a magnet one shift for all transitions is crude, and those within an ion's own shell, which colour many such crystals, are missing.", "The onsets share the error of HSE06's gap. In our tests on 44 magnetic insulators of 3d metals, HSE06 missed the measured gap, mostly an edge of absorption, by 0.7 eV on average, and was usually too wide.", "The remaining notes are on the crystal's structure and ground state.", "In our tests on five chlorides and bromides, the gap in r²SCAN with a U was up to 1.5 eV too narrow. We have tested no fluoride, whose gap may be several eV too narrow.", "r²SCAN+U can choose the wrong magnetic order, or give one to a crystal that really has none."], "caution": "Some of these results are doubtful; see the notes after them.", "values": {"refractive_index_at_long_wavelengths": 1.37, "electronic_permittivity": 1.87, "refractive_index_at_589_nm": 1.37, "refractive_index_at_589_nm_by_polarisation": {"perpendicular to the bc plane": 1.36, "along b": 1.36, "along c": 1.4}, "birefringence_at_long_wavelengths": 0.044, "birefringence_at_589_nm": 0.048, "abbe_number": 83, "onset_of_direct_absorption_at_1_per_μm_eV": 5.32, "onset_above_band_gap_eV": 1.18, "onset_of_direct_absorption_at_10_per_μm_eV": 9.6, "direct_absorption_at_589_nm_per_μm": 0, "efficiency_of_an_ideal_solar_cell_0.5_μm_thick_by_direct_absorption_percent": 0.0}, "structure": {"cell": {"a": 7.384, "b": 8.145, "c": 7.166, "beta": 117.02}, "sites": [["Cr", "4a", 0, 0, 0], ["B", "4e", 0, 0.3331, 0.25], ["F", "4e", 0, 0.9099, 0.25], ["F", "8f", 0.0798, 0.23, 0.1448], ["F", "8f", 0.1552, 0.4279, 0.3953]], "relaxed_in": "r²SCAN+U (U = 1 eV on Cr)", "starting_structure": "a calculated one from the Alexandria database"}, "ground_state": {"method": "r²SCAN+U", "program": "dft", "energy_above_hull_meV_per_atom": 0, "magnetic_order": "ferromagnetic", "kind_of_order_is_decided_in_this_method": false}, "notes_on_the_results": {"notes": ["Every transition is moved up by 1.98 eV, which makes the least direct gap 4.15 eV, as in HSE06. That is also its band gap.", "The transition across r²SCAN+U's least direct gap, at Γ, is forbidden or nearly so: its Kane energy 2|p|²/m is under 0.01 eV. No transition at that point up to 3.0 eV higher has a mean Kane energy of 1 eV.", "Direct absorption that is under 1 per μm, but can still matter in a thick piece, begins at the least direct gap of 4.15 eV.", "Some polarisation reaches 1 per μm at 4.30 eV, but from 4.80 to 5.30 eV none does, and only at 9.13 eV do they all. The first polarisation lies at 13° from a and the last at 3° from c, 78° apart. In between, the strongest absorption falls back to 0.02 per μm, at 5.04 eV.", "Up to 11 eV, the mean ε₂, smoothed, has peaks of 0.23 at 5.5 eV and 0.62 at 9.9 eV.", "A weaker band lies below the main absorption, and the onset at 1 per μm may be either's.", "The remaining notes are on the crystal's structure and ground state.", "The lowest calculated mixture of competing phases rests on the fitted energy of Cr, with which that metal's compounds are usually off by 0.1 eV for each of its atoms, and seldom by over 0.3. Alloys and other metal-rich compounds of Cr are left out in r²SCAN+U, and one of them might lower the mixture.", "The magnetic order is undecided, since the lowest states are too close to rank with confidence.", "The gap depends on the order: in r²SCAN+U and on the same k-points, another state, with opposed spins and no net moment, has a gap that is 0.07 eV wider."]}, "run_times": {"this_property": ["HSE06 single point with band energies (14 atoms, 45 k-points, bands at 5 k-points, spin-polarised): 33 s on 16 vCPUs (AMD EPYC).", "r²SCAN+U single point with independent-particle optics, 2 runs (14 atoms, 288 k-points, spin-polarised): 35 s (1 k-point for the optics, 31 empty bands) and 7.6 min (52 empty bands) on 16 vCPUs (AMD EPYC).", "Together these used 2.3 vCPU-hours."]}}